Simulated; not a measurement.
{"formula": "Sc2NiCu", "space_group": "P4/mmm", "property": "relaxed structure and formation energy", "method": {"name": "r²SCAN", "program": "dft", "known_error": "On alloys and other crystals with few anions or none in our tests, it missed measured formation enthalpies by 0.05 eV per atom and volumes by 1.5% on average. Its competing phases and elements may have used any of our builds. Put on one zero, their energies agreed within 0.13 meV per atom in nine of ten, but about one magnetic run in fifty ended in another state."}, "notes": ["A learned potential took the relaxation's first steps, and DFT finished it. No distortion of lower symmetry was looked for, except any that an order of spins or orbitals brings, so the crystal may be unstable against one.", "The hull is built from a list of measured and predicted phases of these elements, in the same method. Most of those were relaxed by a learned potential and then loosely by DFT, which in a few left the potential's cell as it was.", "In our tests the cohesive energies of 22 transition metals missed by 0.4 eV per atom on average, and a compound carries its elements' errors in proportion.", "The states at the Fermi level are averaged over about 0.1 eV.", "The formation energy is relative to hcp Sc (ferromagnetic in r²SCAN, unlike the real metal; the moments lower that metal by about 40 meV per Sc atom), ferromagnetic fcc Ni and fcc Cu."], "structure": {"cell": {"a": 3.186, "c": 6.408}, "sites": [["Sc", "2g", 0, 0, 0.2417], ["Ni", "1c", 0.5, 0.5, 0], ["Cu", "1d", 0.5, 0.5, 0.5]], "relaxed_in": "r²SCAN", "before_relaxation": {"source": "a calculated one from the Alexandria database", "space_group": "P4/mmm", "cell": {"a": 3.199, "c": 6.49}, "sites": [["Sc", "2g", 0, 0, 0.244], ["Ni", "1c", 0.5, 0.5, 0], ["Cu", "1d", 0.5, 0.5, 0.5]]}}, "values": {"formation_energy_eV_per_atom": -0.366, "energy_above_hull_meV_per_atom": 3, "cohesive_energy_eV_per_atom": 4.52, "band_gap_eV": 0.0, "states_at_fermi_level_per_eV_per_atom": 0.73, "unenhanced_sommerfeld_coefficient_mJ_per_K2_per_mol_of_atoms": 1.71, "density_g_per_cm3": 5.42, "volume_Å3_per_atom": 16.26, "magnetic_order": "none", "dimensions_of_bonding": 3, "is_polar": false, "nearest_neighbours_Å": {"Sc–Ni": 2.73, "Sc–Cu": 2.8}, "neighbours": {"Sc": "4 Ni at 2.73 Å, 4 Cu at 2.80 Å and 6 Sc (1 at 3.10, 4 at 3.19 and 1 at 3.31 Å)", "Ni": "8 Sc at 2.73 Å, 4 Ni at 3.19 Å and 2 Cu at 3.20 Å", "Cu": "8 Sc at 2.80 Å, 4 Cu at 3.19 Å and 2 Ni at 3.20 Å"}, "lowest_mixture_of_other_formulas": [{"formula": "Sc3Ni2Cu", "space_group": "P4/mmm", "share_of_atoms": 0.75, "formation_energy_eV_per_atom": -0.402, "structure_is_from": "Alexandria"}, {"formula": "ScCu", "space_group": "Pm-3m", "share_of_atoms": 0.25, "formation_energy_eV_per_atom": -0.27, "structure_is_from": "the Materials Project"}], "energy_above_that_mixture_meV_per_atom": 3}, "notes_on_the_results": {"notes": ["Another structure of this formula, one from the Materials Project in space group Fm-3m, lies 2 meV per atom above the crystal, which counts as a tie, and has nearly the same volume.", "No lower state came from starting with parallel or opposed spins."]}, "run_times": {"relaxation_and_ground_state": ["The learned potential PET-OMat, first guess at the structure, which DFT may not use (4 atoms): 8 s on 4 vCPUs (AMD EPYC).", "r²SCAN single point, 15 runs: from 4 s (4 atoms, 486 k-points, light settings) to 19 s (8 atoms, 256 k-points, spin-polarised, light settings) on 4 vCPUs (AMD EPYC), summing to 2.7 min.", "r²SCAN relaxation (4 atoms, 576 k-points, 6 steps): 14 s on 4 vCPUs (AMD EPYC).", "r²SCAN relaxation (4 atoms, 3,150 k-points, 5 steps): 11 s on 16 vCPUs (AMD EPYC).", "r²SCAN single point with band energies (4 atoms, 648 k-points, bands at 306 k-points): 6 s on 4 vCPUs (AMD EPYC).", "Together these used 16 vCPU-minutes."]}}